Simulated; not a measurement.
{"formula": "La2HfVN5", "space_group": "Cmc2_1", "property": "Bader charges", "method": {"name": "r²SCAN, with Bader's analysis of the density", "program": "our DFT code", "known_error": "In our tests on over 100 crystals, our DFT code's and VASP's mean charges of an element differed by 0.01 e in the median, and by about 0.3 e at most, in perchlorates, where our DFT code's match a calculation with all the electrons."}, "notes": ["Sites are numbered by element in the order of the structure's list, and are given only where an element's atoms differ by 0.05 e or more.", "A Bader charge is not an oxidation state: in a salt it's usually smaller, and in an alloy it also counts how the atoms share the space.", "Our own script averages the atoms' charges, and gives any maximum of the density on a bond between two like atoms of a non-metal or metalloid to those atoms.", "The values leave out spin–orbit coupling.", "The remaining notes are on the crystal's structure and ground state.", "The gap in r²SCAN is typically 20 to 30% too narrow, by our tests."], "structure": {"cell": {"a": 3.385, "b": 14.308, "c": 10.668}, "sites": [["La", "4a", 0, 0.1142, 0], ["La", "4a", 0, 0.136, 0.3448], ["Hf", "4a", 0, 0.2028, 0.6397], ["V", "4a", 0, 0.4494, 0.2416], ["N", "4a", 0, 0.0353, 0.6657], ["N", "4a", 0, 0.2929, 0.0132], ["N", "4a", 0, 0.3284, 0.2843], ["N", "4a", 0, 0.3432, 0.6653], ["N", "4a", 0, 0.4953, 0.8857]], "relaxed_in": "r²SCAN", "starting_structure": "a calculated one from the Alexandria database"}, "values": {"mean_charges_e": {"La": 1.93, "Hf": 2.32, "V": 1.9, "N": -1.62}, "charges_of_unlike_sites_e": {"N1": -1.55, "N2": -1.76, "N3": -1.59, "N4": -1.72, "N5": -1.46}, "mean_basin_volumes_Å3": {"La": 18.5, "Hf": 11.0, "V": 7.8, "N": 14.7}}, "ground_state": {"method": "r²SCAN", "program": "our DFT code", "energy_above_hull_meV_per_atom": 23, "magnetic_order": "none"}, "run_times": {"this_property": ["Our DFT code, r²SCAN single point with Bader charges (18 atoms, 180 k-points): 58 s on 4 vCPUs (AMD EPYC)."]}}